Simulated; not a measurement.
{"property": "formation energy and charge levels of a defect in a 2D semiconductor or insulator", "host": "monolayer MoTe₂ (2H)", "formula": "MoTe2", "defect": "Zr on a site of Mo beside an adatom of H", "symbol": "Zr_Mo–H_ad", "series": ["Atoms on a site of Mo, beside an adatom of H, in monolayer MoTe₂, with what is put in changing", "Monolayers with Zr on the site of a cation beside H as an adatom, with the host changing"], "method": "Plane-wave PAW DFT in our DFT code, on a free-standing monolayer that repeats only in its plane, with no symmetry and no vibrations. r²SCAN+rVV10 made 106 rough relaxations in a cell of 36 sites at one k-point, from different sites, remade bonds, random moves and net spins, and from the lowest neutral shapes among 120 relaxations in the learned potential PET-MAD and in another. r²SCAN+rVV10 relaxed the lowest few at each charge in the main cell of 108 sites at Γ, and HSE06, which has no dispersion here, relaxed the lowest few of those, and each charge's shape at the next. r²SCAN+rVV10 also tried HSE06's lowest. rev-vdW-DF2 relaxed only r²SCAN+rVV10's lowest, or failing that HSE06's. Each of these three functionals has its own lattice, which is held. Forces were brought under 0.025 eV/Å. The charges from −2 to +2 were tried. The screened hybrid is a single point on HSE06's structure. It is r²SCAN with a share of exact exchange that follows the sheet's calculated screening, from 5% at short range to 100% at long range. Spin–orbit coupling is only in the values that name it, which are single points with any moment along the normal. Each listed charge's lowest state in the main cell was tested by our DFT code's search for lower electronic states. A charged cell is corrected to a lone defect by our own form of the dielectric-slab correction (after Komsa and others, Phys. Rev. X 4, 031044), with r²SCAN+rVV10's static polarisabilities and the far atoms' potentials.", "lab_check_and_known_error": "This kind missed its lab check for levels, sites and ionisation energies, and passed it for the type of doping. The levels were measured by tunnelling in Mo and W dichalcogenides on substrates, while these sheets are free, and are themselves uncertain by 0.1 to 0.35 eV. With spin–orbit shifts added, HSE06's one-electron levels missed 21 measured depths by 0.30 eV on average (14% of the gap, against a mark of 10%), mostly by being shallower, and ordered 87% of clearly different pairs rightly. Its charge transition levels missed 12 by 0.29 eV (15%), the screened hybrid's by 0.27 (14%), and both ordered only 55% rightly. HSE06 had the measured type of doping in 24 of 26 cases, and the site, shape or spin in 10 of 14, some of them measured on thicker crystals, and two hosts' ionisation energies missed by 3% on average. Before doubtful measurements were set aside those were 25 of 29, 10 of 15 and, for three hosts, 6%. No formation energy was checked against a measurement. In r²SCAN+rVV10, and mostly in Mo and W dichalcogenides, a cell about twice as large moved formation energies and levels by 0.02 eV on average (under 1% of the mean energy or gap), though a shallow carrier's can move by 0.2. In that functional VASP repeated 49 formation energies to 0.02 eV on average (0.7% of their mean size), and 99 levels to under 0.01 eV (0.3% of the gap). In 59 cases from across this kind, a search with three times the starts found an HSE06 state that was over 0.1 eV lower (4% of a typical gap) at 10 of 195 charges, by up to 0.85 eV, though at none in a Mo or W dichalcogenide.", "definitions": "A defect counts as named while its guests stay near their sites and no other atom leaves its own by most of a bond. Other defects of the same atoms, such as swaps, weren't searched in full. Charge transition levels are thermodynamic, between the lowest shapes and spins found at each charge, and include the weakly screened energy of charging a sheet in vacuum. Of the band gaps, only the screened hybrid's and G₀W₀'s have that energy too, so a level just beyond another method's edge (a negative depth) can be inside a free sheet's gap. The screened hybrid's depths can be a few tenths of an eV too large, as its gap is mostly wider than G₀W₀'s and lacks spin–orbit coupling. A substrate or a dielectric would narrow the gap, and make donors and acceptors shallower. A carrier spreads over the cell if its mean weight on the outer half of the atoms is over 60% of that on all. A charge that is only such a carrier isn't counted, and a method that doesn't hold a charge has no value for its levels. A defect that is positive at mid-gap acts as a donor, and one that is negative as an acceptor, while a neutral one may still be a deep trap. There two charges are given where a level lies within 0.1 eV, and a neutral defect's spread carrier counts as given up. The screening length is 2π times the in-plane polarisability. One-electron levels are Kohn–Sham eigenvalues above that method's valence band, aligned by the far atoms with no charge correction. They're among the ten bands on either side of the last filled one, less those that spread over the cell. Without spin or spin–orbit coupling each holds two electrons. HSE06's solid reservoirs have r²SCAN+rVV10's cells, which are scaled to its own minimum unless they hold layers, chains or molecules. In a limit that is rich in one of the host's elements, the monolayer sets the other's, and no further compound is considered. A method in which the monolayer is unstable against its elements has no such limits. Heights count from the bent sheet, and nearest atoms are in Å from the defect's middle, with z along the normal. Moments are Hirshfeld's. A small v is a vacancy.", "notes": ["In HSE06 and r²SCAN+rVV10 neutral Zr_Mo–H_ad is metastable, since the same atoms are lower as another defect, which is described at the end. No barrier between them was calculated, and no other neutral value is of that form.", "Zr_Mo–H_ad(+1) has another spin within 0.05 eV in HSE06, so its spin is undecided.", "In HSE06 the level to the charge +2 lies well inside the valence band, and isn't listed.", "In r²SCAN+rVV10 the level to the charge -2 lies well inside the conduction band, and isn't listed.", "In the screened hybrid the charge +1 is stable over less than 0.15 eV, which is within the method's error."], "host_values": {"lattice_constants_Å": {"HSE06": [3.512], "r²SCAN+rVV10": [3.54], "rev-vdW-DF2": [3.538]}, "bonds_in_HSE06_Å": {"Mo–Te": [2.7]}, "band_gap_eV": {"HSE06": 1.57, "screened hybrid": 1.9, "r²SCAN+rVV10": 1.17, "rev-vdW-DF2": 1.11, "r²SCAN+rVV10 with spin–orbit coupling": 1.04, "G₀W₀ from r²SCAN, on HSE06's structure": 1.67}, "valence_band_from_the_vacuum_eV": {"HSE06": -5.22, "screened hybrid": -5.4, "r²SCAN+rVV10": -5.08, "rev-vdW-DF2": -5.08, "r²SCAN+rVV10 with spin–orbit coupling": -4.95}, "static_screening_length_in_r²SCAN+rVV10_Å": 67.6, "carriers_trapped_by_the_perfect_sheet": {"about": "In the same cells and methods, the sheet with no defect was searched for a pair of holes or of electrons that traps itself, from joined atoms and broken bonds, and in HSE06 for a single carrier, from a few distortions. A positive depth means that they are lower trapped than in the band, and a negative one that the state is metastable. No barrier to trapping was calculated, and none of this was checked against a measurement.", "states": [{"carriers": "an electron", "structure_in_HSE06": "No bond is made or broken. The largest moment is 0.78 μB, on Mo.", "transition": "(0/-1)", "below_the_conduction_band_eV": {"HSE06": -0.06, "screened hybrid": 0.02}}, {"carriers": "two electrons", "structure_in_HSE06": "No bond is made or broken. The largest moment is 0.80 μB, on Mo.", "transition": "(0/-2)", "below_the_conduction_band_eV": {"HSE06": -0.33, "screened hybrid": -0.24}}]}, "formation_energy_eV_per_formula_unit": {"HSE06": -1.0, "r²SCAN+rVV10": -0.66, "rev-vdW-DF2": -0.53}}, "formation_energy_when_neutral_eV": {"caution": "Some of these results are doubtful; see the notes after them.", "from hcp Zr, H₂ gas and bcc Mo": {"HSE06": -0.6, "r²SCAN+rVV10": -0.67, "rev-vdW-DF2": -0.46}, "on the two limits": "They are lower bounds, since a guest's own compounds with the host's elements may form first, which can raise them by several eV.", "Mo-rich, with Zr from hcp Zr and H from H₂ gas": {"HSE06": -0.6, "r²SCAN+rVV10": -0.67, "rev-vdW-DF2": -0.46}, "Te-rich, with Zr from hcp Zr and H from H₂ gas": {"HSE06": -1.6, "r²SCAN+rVV10": -1.33, "rev-vdW-DF2": -1.0}, "notes_on_the_results": {"caution": ["At the charge 0 the same atoms were 0.9 eV lower as another defect, in HSE06, which isn't counted."]}}, "energy_to_part_it_into_its_two_neutral_defects_eV": {"HSE06": 1.19, "r²SCAN+rVV10": 1.17, "rev-vdW-DF2": 1.22}, "charge_with_the_Fermi_level_at_mid_gap": {"HSE06": "-1", "screened hybrid": "-1", "r²SCAN+rVV10": "-1", "rev-vdW-DF2": "-1"}, "charges_stable_within_the_gap": {"HSE06": [0, -1], "screened hybrid": [1, 0, -1]}, "charge_transition_levels": [{"transition": "(+1/0)", "caution": "Some of these results are doubtful; see the notes after them.", "from_the_vacuum_eV": {"HSE06": -5.32, "screened hybrid": -5.27, "r²SCAN+rVV10": -5.25, "rev-vdW-DF2": -5.26}, "above_the_valence_band_eV": {"HSE06": -0.1, "screened hybrid": 0.13, "r²SCAN+rVV10": -0.17, "rev-vdW-DF2": -0.18}, "below_the_conduction_band_eV": {"HSE06": 1.67, "screened hybrid": 1.78, "r²SCAN+rVV10": 1.35, "rev-vdW-DF2": 1.29}, "notes_on_the_results": {"caution": ["At the charge 0 the same atoms were 0.9 eV lower as another defect, in HSE06, which isn't counted."]}}, {"transition": "(0/-1)", "caution": "Some of these results are doubtful; see the notes after them.", "from_the_vacuum_eV": {"HSE06": -4.62, "screened hybrid": -4.61, "r²SCAN+rVV10": -4.64, "rev-vdW-DF2": -4.69, "r²SCAN+rVV10 with spin–orbit coupling": -4.6}, "above_the_valence_band_eV": {"HSE06": 0.6, "screened hybrid": 0.79, "r²SCAN+rVV10": 0.43, "rev-vdW-DF2": 0.39, "r²SCAN+rVV10 with spin–orbit coupling": 0.35}, "below_the_conduction_band_eV": {"HSE06": 0.97, "screened hybrid": 1.11, "r²SCAN+rVV10": 0.74, "rev-vdW-DF2": 0.71, "r²SCAN+rVV10 with spin–orbit coupling": 0.69}, "notes_on_the_results": {"caution": ["At the charge 0 the same atoms were 0.9 eV lower as another defect, in HSE06, which isn't counted. At the charge -1 the same atoms were 0.9 eV lower as another defect, in r²SCAN+rVV10's rough search, which isn't counted."]}}], "agreement_of_the_methods": "HSE06, r²SCAN+rVV10 and rev-vdW-DF2 agree on the sign of the formation energy from the elements, and span 0.21 eV, or 31% of the largest. HSE06, screened hybrid, r²SCAN+rVV10 and rev-vdW-DF2 agree on its charge at mid-gap. From the vacuum, the 4 functionals' (+1/0) levels span 0.07 eV, or 4% of HSE06's gap. From the vacuum, the 4 functionals' (0/-1) levels span 0.08 eV, or 5% of HSE06's gap.", "states": [{"charge": 1, "method": "HSE06", "net_spin_μB": 2, "structure": "One Zr lies 0.06 Å sideways from a site of Mo, with 1 H at 1.99 Å, 6 Te at 2.81, 2.83, 2.87 (×2), 2.88 and 2.96 Å and 6 Mo at 3.54 (×2), 3.59, 3.64, 3.67 and 3.70 Å. One H lies 1.97 Å along the normal and 0.47 Å sideways from a site of Mo, with 1 Te at 1.87 Å and 1 Zr at 1.99 Å. The Zr and the H are 2.00 Å apart.", "largest_moments_μB": ["Mo 0.44", "Mo 0.42", "Mo 0.42", "Mo 0.30", "Mo 0.14", "Zr 0.12", "Mo 0.12"], "Bader_charges_e": ["Zr +1.60", "H -0.26"], "one_electron_levels_in_the_gap_eV": {"HSE06": ["1.24: up, empty, 73% on Mo, 26% on Te", "1.53: up, empty, 64% on Mo, 32% on Te", "0.39: down, empty, 64% on Mo, 28% on Te, 8% on Zr", "0.54: down, empty, 64% on Mo, 27% on Te, 7% on Zr"]}, "charge_correction_eV": 0.63, "nearest_atoms": ["Zr -0.15 0.15 0.05", "H 0.15 -0.15 2.00", "Te 1.83 -0.96 1.94", "Te -2.09 -0.90 1.88", "Te -0.17 2.41 1.83", "Te -0.16 2.35 -1.79", "Te -2.02 -0.87 -1.81", "Te 1.70 -0.88 -1.81", "Mo 1.64 -2.89 0.06", "Mo -1.97 -2.89 0.04", "Mo 3.44 0.17 0.04", "Mo -3.79 0.15 0.02", "Mo 1.61 3.37 0.02", "Mo -1.95 3.38 0.01", "Te -0.17 -3.87 1.81", "Te 3.35 2.25 1.79"], "next_states_found": [{"higher_by_eV": {"HSE06": 0.0}, "net_spin_μB": 0, "structure": "One Zr lies 0.06 Å sideways from a site of Mo, with 1 H at 2.00 Å, 6 Te at 2.81, 2.83, 2.87 (×2), 2.88 and 2.96 Å and 6 Mo at 3.52, 3.54, 3.59, 3.64, 3.68 and 3.71 Å. One H lies 1.97 Å along the normal and 0.48 Å sideways from a site of Mo, with 1 Te at 1.86 Å and 1 Zr at 2.00 Å. The Zr and the H are 2.00 Å apart. Its moments are opposed (a broken-symmetry state), so this isn't a true gap between multiplets."}]}, {"charge": 0, "method": "HSE06", "net_spin_μB": 1, "structure": "One Zr lies 0.05 Å sideways from a site of Mo, with 1 H at 1.99 Å, 6 Te at 2.81, 2.85 (×2), 2.87 (×2) and 2.94 Å and 6 Mo at 3.50 (×2), 3.58 (×2) and 3.68 (×2) Å. One H lies 1.98 Å along the normal and 0.45 Å sideways from a site of Mo, with 1 Te at 1.85 Å and 1 Zr at 1.99 Å. The Zr and the H are 2.00 Å apart.", "largest_moments_μB": ["Mo 0.46", "Mo 0.43", "Mo 0.11", "Mo 0.09", "Mo 0.09", "Mo -0.08", "Mo -0.07"], "Bader_charges_e": ["Zr +1.58", "H -0.26"], "one_electron_levels_in_the_gap_eV": {"HSE06": ["1.37: up, empty, 70% on Mo, 27% on Te", "0.63: down, empty, 62% on Mo, 28% on Te, 9% on Zr"], "r²SCAN+rVV10 with spin–orbit coupling": ["0.17: empty"]}, "nearest_atoms": ["Zr -0.15 0.12 0.05", "H 0.15 -0.12 2.01", "Te 1.79 -0.99 1.96", "Te -2.11 -0.95 1.86", "Te -0.20 2.36 1.85", "Te -0.19 2.29 -1.80", "Te -2.05 -0.92 -1.80", "Te 1.65 -0.92 -1.82", "Mo 3.34 0.15 0.05", "Mo 1.59 -2.91 0.05", "Mo 1.60 3.25 0.03", "Mo -1.99 -2.95 0.03", "Mo -1.95 3.33 0.01", "Mo -3.83 0.08 0.01", "Te -0.20 -3.92 1.82", "Te 3.33 2.20 1.82"], "next_states_found": [{"higher_by_eV": {"HSE06": 0.2}, "net_spin_μB": 1, "structure": "One Zr lies 0.06 Å sideways from a site of Mo, with 6 Te at 2.82 (×3) and 2.84 (×3) Å and 6 Mo at 3.50, 3.54 (×2), 3.61, 3.67 and 3.70 Å. One H lies 0.03 Å beyond the sheet's outer plane of atoms, in line with a site of Mo along the normal, with 1 Mo at 1.73 Å. The Zr and the H are 4.02 Å apart."}]}, {"charge": -1, "method": "HSE06", "net_spin_μB": 0, "structure": "One Zr lies on a site of Mo, with 1 H at 1.98 Å, 6 Te at 2.83 (×2), 2.84 (×2) and 2.90 (×2) Å and 6 Mo at 3.56 (×4) and 3.59 (×2) Å. One H lies 1.95 Å along the normal and 0.47 Å sideways from a site of Mo, with 1 Zr at 1.98 Å. The Zr and the H are 1.99 Å apart.", "Bader_charges_e": ["Zr +1.57", "H -0.23"], "one_electron_levels_in_the_gap_eV": {"HSE06": ["0.13 (×2): filled, 70% on Mo, 25% on Te, 5% on Zr"], "r²SCAN+rVV10 with spin–orbit coupling": ["0.11 (×2): filled"]}, "charge_correction_eV": 0.65, "nearest_atoms": ["Zr -0.01 0.22 0.04", "H 0.01 -0.22 1.98", "Te 1.93 -0.87 1.91", "Te -1.94 -0.87 1.90", "Te -0.01 2.42 1.86", "Te -0.01 2.37 -1.81", "Te 1.84 -0.83 -1.82", "Te -1.86 -0.83 -1.82", "Mo 3.55 0.23 0.03", "Mo -1.82 -2.84 0.04", "Mo -3.57 0.23 0.03", "Mo 1.81 -2.84 0.04", "Mo -1.78 3.35 0.02", "Mo 1.76 3.35 0.02", "Te -0.01 -3.82 1.80"], "next_states_found": [{"higher_by_eV": {"HSE06": 0.25}, "net_spin_μB": 0, "structure": "One Zr lies on a site of Mo, with 6 Te at 2.80 and 2.83 (×5) Å and 6 Mo at 3.55 (×2), 3.57 and 3.59 (×3) Å. One H lies 0.02 Å beyond the sheet's outer plane of atoms, in line with a site of Mo along the normal, with 1 Mo at 1.74 Å and 1 Te at 2.02 Å. The Zr and the H are 3.95 Å apart."}]}], "lowest_neutral_shapes_of_the_search": [{"method": "r²SCAN+rVV10, roughly, in the small cell", "above_the_lowest_eV": 0.0, "net_spin_μB": 1, "structure": "One Zr lies 0.07 Å sideways from a site of Mo, with 1 H at 1.99 Å, 6 Te at 2.82, 2.85 (×2), 2.87, 2.90 and 2.92 Å and 6 Mo at 3.52 (×2), 3.58, 3.60, 3.66 and 3.71 Å. One H lies 1.96 Å along the normal and 0.49 Å sideways from a site of Mo, with 1 Te at 1.92 Å and 1 Zr at 1.99 Å. The Zr and the H are 1.99 Å apart."}, {"method": "r²SCAN+rVV10, roughly, in the small cell", "above_the_lowest_eV": 0.17, "net_spin_μB": 1, "structure": "One Zr lies 0.08 Å sideways from a site of Mo, with 6 Te at 2.82 (×2) and 2.84 (×4) Å and 6 Mo at 3.51, 3.55 (×2), 3.62 and 3.70 (×2) Å. One H lies 0.01 Å beyond the sheet's outer plane of atoms, in line with a site of Mo along the normal, with 1 Mo at 1.73 Å. The Zr and the H are 4.10 Å apart."}, {"method": "r²SCAN+rVV10, roughly, in the small cell", "above_the_lowest_eV": 0.3, "net_spin_μB": 1, "structure": "One Zr lies 0.19 Å sideways from a site of Mo, with 6 Te at 2.79 (×2), 2.83 (×2), 2.84 and 2.89 Å and 6 Mo at 3.40, 3.48, 3.51, 3.70, 3.80 and 3.88 Å. One H lies 1.47 Å beyond the sheet's outer plane of atoms, leaning from its nearest atom, with 1 Te at 1.68 Å. The Zr and the H are 4.23 Å apart."}, {"method": "r²SCAN+rVV10, roughly, in the small cell", "above_the_lowest_eV": 0.93, "net_spin_μB": 3, "structure": "One Zr lies 0.26 Å sideways from a site of Mo, with 6 Te at 2.81 (×3), 2.82, 2.86 and 2.93 Å and 5 Mo at 3.39, 3.41, 3.63, 3.72 and 3.92 Å. One H lies 1.44 Å beyond the sheet's outer plane of atoms, leaning from its nearest atom, with 1 Te at 1.68 Å. The Zr and the H are 4.23 Å apart."}], "the_same_neutral_atoms_as_another_defect": {"lower_by_eV": {"HSE06": 0.93, "r²SCAN+rVV10": 0.93}, "method": "HSE06", "net_spin_μB": 1, "structure": "One Zr lies 0.05 Å sideways from a site of Mo, with 1 H at 2.19 Å, 6 Te at 2.82 (×2), 2.84 (×2) and 2.86 (×2) Å and 6 Mo at 3.50 (×2), 3.55 (×2) and 3.66 (×2) Å. One H lies in the sheet's middle plane, in a hollow, with 2 Mo at 1.94 Å and 1 Zr at 2.19 Å. The Zr and the H are 2.19 Å apart."}, "run_times": ["r²SCAN+rVV10 single point in our DFT code (36 atoms): 14 s on 4 vCPUs (AMD EPYC).", "r²SCAN+rVV10 rough relaxations of the search, up to eight in turn, in our DFT code, 17 runs (37 atoms): 82 to 1,942 s each on 4 vCPUs (AMD EPYC 9755).", "relaxations with a learned potential, and not DFT (37 atoms): 5 s on one shared H100.", "relaxations with the learned potential PET-MAD, and not DFT (37 atoms): 65 s on 16 vCPUs (Intel Xeon).", "r²SCAN+rVV10 single point in our DFT code, 6 runs (108 to 109 atoms): 46 to 258 s each on 16 vCPUs (AMD EPYC, AMD EPYC 9755, Intel Xeon 6975P-C).", "r²SCAN+rVV10 relaxation in our DFT code, 21 runs (109 atoms): 167 to 1,038 s each on 16 vCPUs (AMD EPYC 9755, Intel Xeon 6975P-C, Intel Xeon Platinum 8488C).", "HSE06 single point in our DFT code (108 atoms): 408 s on 16 vCPUs (AMD EPYC).", "HSE06 relaxation in our DFT code, 13 runs (109 atoms): 17 to 74 s each on one H100.", "r²SCAN+rVV10 search for a lower electronic state in our DFT code, 6 runs (109 atoms): 854 to 2,894 s each on 16 vCPUs (AMD EPYC 9755, Intel Xeon 6975P-C).", "HSE06 search for a lower electronic state in our DFT code, 5 runs (109 atoms): 86 to 110 s each on one H100.", "screened hybrid single point in our DFT code (108 atoms): 43 s on one H200.", "screened hybrid single point with a search for a lower electronic state in our DFT code, 4 runs (109 atoms): 70 to 215 s each on one H100.", "rev-vdW-DF2 single point in our DFT code (108 atoms): 52 s on 16 vCPUs (AMD EPYC).", "rev-vdW-DF2 relaxation with a search for a lower electronic state in our DFT code, 4 runs (109 atoms): 166 to 720 s each on 16 vCPUs (Intel Xeon 6975P-C).", "r²SCAN+rVV10 spin–orbit single point in our DFT code (108 atoms): 17 s on one H100.", "r²SCAN+rVV10 spin–orbit single point with a search for a lower electronic state in our DFT code, 4 runs (109 atoms): 31 to 112 s each on one H100."]}